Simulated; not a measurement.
{"formula": "PbTe", "space_group": "Fm-3m", "property": "the optical frequencies, with the atoms that move in each", "method": {"name": "lattice dynamics at Γ, starting from the crystal as relaxed in RPBE", "program": "our DFT code", "run_in": "RPBE", "as_run": ["Our DFT code calculated the vibrations at Γ by perturbation theory in RPBE, for the relaxed crystal."], "by_quantity": ["highest phonon at Γ without LO–TO splitting: RPBE; negative for an imaginary frequency, though too near zero to be told from a real one"], "in_general": "The harmonic frequencies at the zone centre of the primitive cell are calculated in the ground state's own method and magnetic order, for a metal or an insulator. They leave out the longitudinal shift, anharmonicity and the rest of the zone, so they can't show that a crystal is stable. Against 15 or more crystals' measurements, r²SCAN's and HSE06's highest frequency was typically 2 or 3% off, more if soft. Our DFT code gives the force constants, or VASP the forces on displaced atoms, from which our own scripts take them. The scripts impose the crystal's symmetry and the acoustic sum rule, and find the modes."}, "notes": ["Our DFT code calculated the vibrations at Γ by perturbation theory in RPBE, for the relaxed crystal."], "caution": "Some of these results are doubtful; see the notes after them.", "values": {"lowest_optical_vibration_at_Γ_in_cm⁻¹": -19, "highest_vibration_at_Γ_without_the_longitudinal_shift_in_cm⁻¹": -19}, "structure": {"cell": {"a": 6.655}, "sites": [["Pb", "4a", 0, 0, 0], ["Te", "4b", 0.5, 0.5, 0.5]], "relaxed_in": "RPBE", "starting_structure": "a measured one from the Crystallography Open Database"}, "notes_on_the_results": {"notes": ["Optical vibrations at Γ in cm⁻¹: 19i (×3). Its kinetic energy is 62% Te and 38% Pb. In a polar crystal these are the transverse frequencies.", "The lowest frequency is too near zero to tell whether the crystal would distort, since for such a vibration a real one under 20 cm⁻¹ can't be told from an imaginary one.", "With an imaginary vibration, no element's frequency in step with its copies is given, nor the root mean square of all."], "on_the_method": {"caveats": ["The lowest frequency is too near zero to tell whether the crystal would distort, since for such a vibration a real one under 20 cm⁻¹ can't be told from an imaginary one."]}}, "run_times": {"this_calculation": ["Our DFT code, RPBE DFPT Γ-point phonons with their ground state, 2 runs (2 atoms): 11 s (11×11×11 k-mesh) and 13 s (7×7×7 k-mesh) on 4 vCPUs (Intel Xeon)."]}}